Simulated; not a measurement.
{"formula": "Sc3Zr3TaN8", "space_group": "R-3m", "property": "relaxed structure and formation energy", "method": {"name": "r²SCAN", "program": "dft", "known_error": "On compounds other than oxides and halides in our tests, it missed measured formation enthalpies by 0.06 eV per atom and volumes by 1.6% on average. Its competing phases and elements may have used any of our builds. Put on one zero, their energies agreed within 0.13 meV per atom in nine of ten, but about one magnetic run in fifty ended in another state."}, "notes": ["A learned potential took the relaxation's first steps, and DFT finished it. No distortion of lower symmetry was looked for, except any that an order of spins or orbitals brings, so the crystal may be unstable against one.", "The values with spin–orbit coupling rest on a further run, with no atom moved. All the others leave it out.", "The hull is built from a list of measured and predicted phases of these elements, in the same method. Most of those were relaxed by a learned potential and then loosely by DFT, which in a few left the potential's cell as it was.", "In our tests the cohesive energies of 22 transition metals missed by 0.4 eV per atom on average, and a compound carries its elements' errors in proportion.", "The states at the Fermi level are averaged over about 0.1 eV.", "A label such as N1 counts that element's sites, in the structure's order.", "The formation energy is relative to hcp Sc (ferromagnetic in r²SCAN, unlike the real metal; the moments lower that metal by about 40 meV per Sc atom), ω-Zr (lower in r²SCAN than its usual form), bcc Ta and N₂ molecules.", "Our list of phases has no other structure of this formula, so none was compared."], "structure": {"cell": {"a": 6.381, "c": 15.607}, "sites": [["Sc", "9d", 0.5, 0, 0.5], ["Zr", "9e", 0.5, 0, 0], ["Ta", "3a", 0, 0, 0], ["N", "6c", 0, 0, 0.2497], ["N", "18h", 0.1563, 0.8437, 0.077]], "relaxed_in": "r²SCAN", "before_relaxation": {"source": "a calculated one from the Alexandria database", "space_group": "R-3m", "cell": {"a": 6.415, "c": 15.695}, "sites": [["Sc", "9d", 0.5, 0, 0.5], ["Zr", "9e", 0.5, 0, 0], ["Ta", "3a", 0, 0, 0], ["N", "6c", 0, 0, 0.2491], ["N", "18h", 0.1563, 0.8437, 0.0775]]}}, "values": {"formation_energy_eV_per_atom": -1.896, "energy_above_hull_meV_per_atom": 34, "cohesive_energy_eV_per_atom": 6.92, "band_gap_eV": 0.0, "states_at_fermi_level_per_eV_per_atom": 0.15, "unenhanced_sommerfeld_coefficient_mJ_per_K2_per_mol_of_atoms": 0.36, "density_g_per_cm3": 6.35, "volume_Å3_per_atom": 12.23, "magnetic_order": "none", "formation_energy_with_spin_orbit_eV_per_atom": -1.896, "band_gap_with_spin_orbit_eV": 0.0, "states_at_fermi_level_with_spin_orbit_per_eV_per_atom": 0.15, "dimensions_of_bonding": 3, "is_polar": false, "nearest_neighbours_Å": {"Ta–N": 2.1, "Sc–N": 2.25, "Zr–N": 2.25}, "neighbours": {"Sc": "6 N (2 at 2.25 and 4 at 2.27 Å), 4 Zr at 3.19 Å, 2 Ta at 3.19 Å and 4 Sc at 3.19 Å [ScN₆ octahedron, angles 82 to 98°]", "Zr": "6 N (4 at 2.25 and 2 at 2.26 Å), 4 Sc at 3.19 Å, 4 Zr at 3.19 Å and 2 Ta at 3.19 Å [ZrN₆ octahedron, angles 82 to 98°]", "Ta": "6 N at 2.10 Å, 6 Sc at 3.19 Å and 6 Zr at 3.19 Å [TaN₆ octahedron]", "N1": "3 Sc at 2.25 Å and 3 Zr at 2.26 Å", "N2": "1 Ta at 2.10 Å, 2 Zr at 2.25 Å and 2 Sc at 2.27 Å"}, "lowest_mixture_of_other_formulas": [{"formula": "Sc3ZrN4", "space_group": "Cmmm", "share_of_atoms": 0.427, "formation_energy_eV_per_atom": -2.163, "structure_is_from": "Alexandria"}, {"formula": "Zr3N4", "space_group": "Pnma", "share_of_atoms": 0.342, "formation_energy_eV_per_atom": -1.806, "structure_is_from": "the Materials Project"}, {"formula": "ScTaN2", "space_group": "P6_3/mmc", "share_of_atoms": 0.16, "formation_energy_eV_per_atom": -1.867, "structure_is_from": "the Materials Project"}, {"formula": "Ta3N5", "space_group": "Cmcm", "share_of_atoms": 0.071, "formation_energy_eV_per_atom": -1.274, "structure_is_from": "the Materials Project"}], "energy_above_that_mixture_meV_per_atom": 34}, "notes_on_the_results": {"notes": ["Through its 6 N, Sc shares edges with 4 Sc, 4 Zr and 2 Ta, and corners with 6 Zr. Through its 6 N, Zr shares edges with 4 Sc, 4 Zr and 2 Ta, and corners with 6 Sc. Through its 6 N, Ta shares edges with 6 Sc and 6 Zr.", "No lower state came from starting with parallel spins."]}, "run_times": {"relaxation_and_ground_state": ["The learned potential PET-MAD, first guess at the structure, which DFT may not use (15 atoms): 17 s on 4 vCPUs (AMD EPYC).", "r²SCAN single point, 5 runs (15 atoms): from 9 s (6×6×6 k-mesh, light settings) to 20 s (8×8×8 k-mesh) on 4 vCPUs (AMD EPYC), summing to 67 s.", "r²SCAN relaxation (15 atoms, 6×6×6 k-mesh, 5 steps): 11 s on 16 vCPUs (AMD EPYC).", "r²SCAN single point with band energies (15 atoms, 6×6×6 k-mesh, bands at 162 k-points): 7 s on 16 vCPUs (AMD EPYC).", "r²SCAN single point with density of states (15 atoms, 5×5×5 k-mesh, 10×10×10 k-mesh for the density of states): 8 s on 16 vCPUs (AMD EPYC).", "r²SCAN+SOC single point with density of states (15 atoms, 5×5×5 k-mesh, 10×10×10 k-mesh for the density of states): 30 s on 16 vCPUs (AMD EPYC).", "Together these used 21 vCPU-minutes."]}}